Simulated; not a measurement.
{"formula": "Lu2SiO5", "space_group": "C2/c", "property": "point defect", "of": {"defect": "interstitial Si"}, "method": {"name": "r²SCAN supercell at one k-point, searched from several starting structures in PBEsol, corrected for its size, and set against HSE06's band edges", "program": "VASP 6.6.1, with our DFT code for the band edges and the permittivity, and pydefect 0.10.1 for the correction"}, "notes": ["Charges from +4 to −2 were calculated, in a supercell of 96 atoms whose images lie 10.2 Å apart. There, at one mean-value k-point, away from Γ, VASP relaxed 26 defect structures with PBEsol, and then, with r²SCAN, the best at each charge that the defect held. A relaxation stops, often at its first step in the second functional, once it is predicted to gain under 4 meV more in the first or 8 meV in the second, and that gain is counted. One that runs out of steps may have up to 50 meV left. The size correction (after Kumagai and Oba) uses a static permittivity of 9.4 to 12.2 by axis.", "Each charge's spin was chosen at a k-point that splits degenerate levels, and in PBEsol unless another came close there, so a higher one may be the true one. Only its likeliest places were calculated, so a lower one may have been missed. Only the nearest neighbours are listed, so longer bonds may be left out.", "The remaining notes are on the crystal's structure and ground state.", "The gap in r²SCAN is typically 20 to 30% too narrow, by our tests."], "caution": "Some of these results are doubtful; see the notes after them.", "values": {"stable_charges": null, "transition_levels": null, "formation_energy_with_fermi_level_at_valence_band_top_eV": null, "formation_energy_with_fermi_level_in_mid_gap_eV": null}, "structure": {"cell": {"a": 14.256, "b": 6.641, "c": 10.225, "beta": 122.16}, "sites": [["Lu", "8f", 0.0371, 0.2438, 0.4675], ["Lu", "8f", 0.1408, 0.1225, 0.8371], ["Si", "8f", 0.1823, 0.4076, 0.3067], ["O", "8f", 0.0177, 0.0969, 0.8976], ["O", "8f", 0.0889, 0.4918, 0.1367], ["O", "8f", 0.1203, 0.2108, 0.325], ["O", "8f", 0.2018, 0.1502, 0.6769], ["O", "8f", 0.202, 0.4281, 0.9367]], "relaxed_in": "r²SCAN", "starting_structure": "a measured one from the Crystallography Open Database"}, "ground_state": {"method": "r²SCAN", "program": "our DFT code", "energy_above_hull_meV_per_atom": 0, "magnetic_order": "none"}, "notes_on_the_results": {"notes": ["The band edges are HSE06's, by our DFT code, 6.3 eV apart. Aligned by the mean electrostatic potential, HSE06's valence-band top lies 0.91 eV below r²SCAN's, and its conduction-band bottom 0.32 eV above r²SCAN's, whose gap is 5.02 eV with the supercell's settings. Unless it is said below, a deep level stays put while those edges move, so its depth changes by that edge's shift.", "The defect's levels aren't settled, since r²SCAN puts Lu's 4f levels so high that they make much of the valence-band top, and would take a hole that belongs elsewhere.", "What follows is what came out all the same, and none of it is settled. As the Fermi level rises through the gap, the defect's charge goes from +4 to +2, then 0, then −2. (+4/+2) lies 2.87 eV above the valence-band top and 3.38 eV below the conduction-band bottom. It takes more than one electron at once (negative U), and there the charge +3 lies 0.58 eV higher. (+2/0) lies 4.60 eV above the valence-band top and 1.66 eV below the conduction-band bottom. It takes more than one electron at once (negative U), and there the charge +1 lies 0.36 eV higher. (0/−2) lies 5.08 eV above the valence-band top and 1.17 eV below the conduction-band bottom. It takes more than one electron at once, but there the charge −1 lies 0.04 eV higher, so near that a negative U isn't shown.", "At a charge of +2, it has 3 O at 1.65 to 1.80 Å, and one Lu atom has moved 1.5 Å away from it. At a charge of +4, it has 4 O at 1.61 to 1.70 Å, and one Lu atom has moved 1.3 Å away from it. At a charge of 0, it has 2 O at 1.74 to 1.83 Å, and one O atom has moved 0.9 Å off its site. At a charge of −2, it has 2 O at 2.08 Å, and 2 O atoms have moved 1.1 Å away from it.", "Formation energy, not settled: 2.18 eV with the Fermi level in mid-gap (−9.81 eV at the valence-band top and 2.78 eV at the conduction-band bottom), under the conditions of growth that favour the defect most, with a chemical potential, counted from the element at 0 K, of 0.00 eV for Si, in equilibrium with elemental Si. Under the conditions that favour it least, it costs 7.46 eV more. Where the energy is below zero, the defect would form until it had moved the Fermi level.", "At a charge of 0 the defect can capture a hole from the valence-band top, which frees 4.24 eV. Its luminescence isn't settled, since its levels aren't, so these numbers are only for information. The atoms then move, by 18.4 amu^½ Å in mass-weighted distance, and give 1.20 eV to phonons, so the emission peaks at 3.04 eV. Of that relaxation, 0.36 eV is the correction for the cell's size, mostly for the ions' polarisation beyond it. The motion and its forces are only those within the cell. By the forces that set off that motion, the phonons' mean energy is 55 meV, and so the Huang–Rhys factor is 22. That makes the band 0.60 eV wide at half its height in the cold, and 0.68 eV at 300 K. The two states' parabolas cross 1.9 eV up, which is the classical barrier to capture without light. Any error in HSE06's gap passes into these energies. This capture is at the level (+1/0), 4.24 eV above the valence-band top and 2.01 eV below the conduction-band bottom. That isn't among the levels above, since the state at a charge of +1 misses being stable by 0.36 eV where it comes nearest. In that state, with one unpaired electron and 37% of the atoms' spin on one Lu, it has 3 O at 1.65 to 1.80 Å, and one Lu atom has moved 1.6 Å away from it.", "The remaining notes are on the crystal's structure and ground state.", "An estimate puts this formula's other structure higher. It rests on a stored DFT result in our DFT code's r²SCAN."], "on_the_method": {"known_error": "This sort of defect wasn't checked systematically, but donors' levels deeper than 0.1 eV were 0.4 eV from measured ones on average, and anion vacancies' 0.6 eV; formation energies were 0.5 eV off for Schottky and Frenkel pairs, nearly all in halides, and a like calculation of neutral oxygen vacancies was 0.8 eV off."}}, "run_times": {"this_property": ["Our DFT code, r²SCAN single point (32 atoms, 30 k-points): 24 s on 4 vCPUs (AMD EPYC).", "Our DFT code, HSE06 single point (32 atoms, 16 k-points): 1.9 min on 16 vCPUs (AMD EPYC).", "Our DFT code, r²SCAN single point with band energies (32 atoms, 60 k-points, bands at 4 k-points): 16 s on 16 vCPUs (AMD EPYC).", "Our DFT code, r²SCAN DFPT Γ-point phonons, permittivity and Born charges with their ground state (32 atoms, 30 k-points, further k-points of its own for the field's response): 1.9 min on 16 vCPUs (AMD EPYC).", "pydefect, finite-size charge corrections, 29 runs: 2 to 3 s each on 4 vCPUs, summing to 72 s.", "Its runs, timed or not, include those on the perfect crystal, and any on an element, but not those behind its hull of competing phases."]}}